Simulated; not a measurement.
{"material": "amorphous SiO₂/largely crystalline HfO₂ with an oxide layer of 75% Yb and 25% Mg", "family": "dipole layers between amorphous silica and largely crystalline hafnia", "design": {"dopant": "Mg", "codopant": "Yb", "share": 75}, "added_cations_1e14_per_cm2": {"Mg": 1.81, "Yb": 5.44}, "method": "Learned potentials made this structure. NEP89 quenched the two films, and PET-MAD relaxed them, and then, with every mass set to 25 u, melted the middle of the stack at 5000 K, held it at 3200 K for 4.5 ps, cooled it to 1400 K in 9 ps and then to 100 K, and relaxed it. r²SCAN in VASP at 420 eV (PAW, Γ point, dipole correction) then relaxed it for up to 12 steps, towards 0.12 eV/Å. Atoms tagged 0 stayed where the potentials put them, and those tagged 2 moved as one body. A threshold shift is the vacuum step of a blank, which is the same stack with a layer of HfO₂, less this stack's. The learned potential is poor for open 4f shells, so it melted Lu in place of Yb, and only the DFT relaxation tells the two apart. There Yb is trivalent, with its 4f electrons held in the core, so their levels are left out of the gap. Our DFT code has no PAW file of Eu, Gd or Yb with 4f in the core, so VASP calculated these cells. The undoped ones are our DFT code's.", "check_against_measurements": "This method missed its check: for six elements, differences between mean shifts were 0.32 V off, where 0.25 was allowed and predicting no change gives 0.44. That supports a large change's direction, and not its size. The other quantities are unchecked. No measured shift was compared for Yb.", "limits": "There is no silicon channel, gate metal or fixed charge, and the layer was put at the interface by hand. The potentials have no explicit long-range electrostatics. PET-MAD's energies favour large dipoles more than r²SCAN's do, so it probably exaggerates differences between layers. The slab's free faces can set its gap. The melt's height is fixed by an assumed volume for each oxide, which the added thickness mostly repeats.", "note": "This is one small glass. Its step scatters from glass to glass by 0.6 to 1.2 V, depending on the layer, so only the mean of many is a prediction. A state's shares are of its weight inside VASP's PAW spheres, and another division would give other shares.", "zero_of_the_shifts": "The blank only adds HfO₂ to HfO₂, which should shift nothing, yet its vacuum step lies 0.26 ± 0.05 V from that of the stack with no layer, for an unknown cause. So the zero of these shifts is unsure by about that much, and those from the blank were mostly more negative than the measured ones.", "threshold_shift_of_all_cells_V": {"mean": -0.277, "standard_error": 0.067, "cells": 126, "mean_from_the_stack_with_no_layer": -0.003}, "r2SCAN": {"vacuum_step_hafnia_less_silica_eV": -0.983, "slab_gap_eV": 3.622, "highest_filled_state_shares": {"Si": 0.0, "O": 0.92, "Hf": 0.07, "Yb": 0.01, "Mg": 0.0}, "lowest_empty_state_shares": {"Si": 0.0, "O": 0.15, "Hf": 0.85, "Yb": 0.0, "Mg": 0.0}, "threshold_shift_V": -1.038, "largest_force_left_eV_per_angstrom": 0.266, "dopants": {"Mg": {"effective_coordination_number": 4.13, "oxygen_bond_angstrom": 2.011, "share_of_its_oxygens_on_Si": 0.33, "share_of_its_oxygens_on_Hf": 0.67}, "Yb": {"effective_coordination_number": 5.24, "oxygen_bond_angstrom": 2.198, "share_of_its_oxygens_on_Si": 0.4, "share_of_its_oxygens_on_Hf": 0.64}}, "Si_O_Si_bridges": 40, "oxygens_on_one_Si": 17, "O_O_bonds": 0}, "structure_from_the_learned_potentials": {"cell_angstrom": [10.5, 10.5, 29.0], "elements": "Si O O Si O O Si O O O O O O O O O O O Si Si O Si O O O O Si Si O O Si O O Si Si O Si O Si Si O O O O Si Si O O O O O O O Si Si O O O Si Si Si O O Si O O O Si O O O Si O Hf Hf O Hf O O O Hf O O Hf O O O O O O Hf Hf Hf O O O O Hf O Hf Hf O O Hf Hf O O Hf O Hf Hf O Hf O Hf O Hf O O O O O Hf O O Hf O O O Hf O O O O O O O O O O O Hf O Hf O O O Yb O Mg Yb Yb O O Yb Yb Mg O Yb O O O O", "tags": "1101100101110010011011110110010001000101000001111001001000110110100010101112221221122122211212112222111212211222211211112211221211212112212211121111111111111111111", "positions_angstrom": [[5.609, 10.024, 11.012], [3.15, 6.72, 9.825], [6.627, 9.704, 5.475], [7.585, 9.768, 16.911], [2.952, 9.477, 17.02], [6.718, 4.893, 7.669], [4.509, 2.993, 8.382], [5.869, 2.926, 9.262], [7.6, 8.615, 7.767], [9.145, 10.354, 17.024], [7.985, 6.505, 12.234], [6.855, 9.824, 10.03], [5.556, 5.339, 5.332], [1.045, 4.351, 5.992], [4.276, 9.995, 10.03], [8.348, 3.036, 8.332], [1.243, 9.675, 5.606], [7.392, 4.794, 10.22], [2.189, 7.463, 10.92], [0.204, 8.68, 6.382], [7.947, 2.77, 12.02], [6.861, 1.78, 12.733], [2.138, 2.849, 10.731], [1.427, 8.782, 10.352], [4.457, 6.346, 7.451], [5.768, 1.045, 11.642], [4.817, 7.436, 12.369], [7.862, 9.688, 6.552], [9.864, 2.401, 6.295], [3.25, 7.846, 12.074], [4.021, 10.445, 8.492], [7.293, 3.114, 5.884], [2.915, 6.08, 5.358], [9.554, 2.993, 12.193], [3.371, 5.82, 8.514], [4.822, 3.277, 6.802], [7.117, 3.914, 8.912], [9.325, 9.358, 9.926], [1.555, 5.878, 6.248], [7.129, 6.244, 10.938], [3.652, 4.265, 8.931], [3.831, 10.454, 5.371], [1.917, 5.953, 7.829], [3.85, 1.557, 8.581], [6.113, 4.17, 6.33], [0.927, 2.286, 9.797], [5.539, 6.471, 11.245], [1.083, 6.473, 11.555], [6.761, 0.425, 16.205], [1.891, 1.73, 6.224], [5.171, 9.845, 7.51], [5.534, 8.92, 12.179], [8.015, 0.734, 7.04], [0.844, 2.901, 6.729], [6.341, 5.298, 19.935], [9.223, 9.119, 5.874], [2.683, 10.059, 7.656], [0.941, 3.118, 8.342], [0.364, 9.603, 9.449], [7.893, 8.781, 9.368], [2.395, 0.167, 6.169], [4.811, 6.683, 13.774], [2.954, 1.563, 13.401], [8.362, 2.306, 6.861], [0.806, 0.676, 9.486], [4.749, 7.971, 5.452], [0.517, 7.113, 5.991], [4.431, 6.442, 5.837], [7.634, 7.284, 9.817], [0.293, 8.938, 7.989], [10.124, 2.627, 10.714], [5.069, 9.499, 5.911], [7.628, 5.598, 17.047], [6.336, 2.136, 19.49], [2.119, 1.849, 15.099], [3.664, 8.98, 21.849], [4.781, 7.232, 22.138], [6.146, 0.229, 23.61], [2.619, 5.402, 17.858], [3.662, 5.486, 21.849], [4.779, 0.231, 22.135], [9.205, 5.723, 14.766], [9.655, 10.216, 19.842], [7.445, 8.975, 23.238], [3.664, 1.983, 21.847], [2.7, 7.972, 19.387], [8.914, 5.478, 21.85], [6.19, 1.975, 21.652], [8.589, 0.225, 23.66], [8.284, 2.917, 15.953], [9.464, 6.961, 16.36], [2.196, 8.979, 23.242], [4.19, 4.153, 17.917], [3.34, 3.733, 23.662], [10.21, 4.458, 12.571], [1.434, 0.273, 18.814], [8.589, 3.724, 23.659], [4.778, 3.734, 22.135], [8.594, 7.227, 23.666], [7.441, 1.974, 23.236], [3.322, 0.706, 18.07], [1.833, 3.891, 15.047], [4.547, 4.294, 15.907], [2.193, 1.981, 23.238], [0.949, 8.767, 19.348], [0.897, 3.732, 23.611], [8.915, 8.975, 21.849], [10.089, 1.24, 18.391], [7.618, 8.325, 16.099], [10.033, 7.227, 22.141], [10.029, 3.726, 22.136], [0.944, 8.97, 21.658], [7.444, 5.476, 23.238], [5.859, 2.911, 17.72], [8.276, 8.554, 19.778], [3.345, 7.234, 23.668], [8.53, 3.895, 17.772], [6.977, 6.908, 19.847], [0.771, 7.968, 17.373], [5.331, 5.739, 18.694], [6.192, 8.973, 21.654], [6.152, 7.227, 23.612], [3.49, 5.384, 14.595], [8.76, 7.651, 18.137], [6.147, 3.73, 23.61], [2.193, 5.482, 23.241], [4.837, 0.749, 19.458], [0.94, 1.975, 21.654], [5.133, 3.834, 20.072], [6.603, 7.172, 17.65], [6.191, 5.477, 21.653], [2.472, 6.914, 15.427], [0.942, 5.475, 21.656], [10.162, 4.992, 17.06], [10.052, 7.506, 20.129], [3.339, 0.233, 23.66], [8.913, 1.974, 21.846], [7.516, 4.225, 19.583], [0.902, 7.226, 23.617], [0.898, 0.231, 23.611], [0.889, 0.268, 14.881], [3.028, 7.374, 17.476], [0.307, 2.131, 16.588], [10.029, 0.226, 22.136], [3.218, 4.531, 12.772], [2.812, 2.733, 18.299], [10.182, 3.179, 18.975], [10.167, 3.942, 15.04], [4.863, 7.457, 16.854], [1.55, 4.558, 11.74], [1.472, 8.873, 15.45], [9.818, 6.645, 13.02], [7.627, 0.766, 13.669], [10.053, 2.234, 13.553], [3.947, 2.658, 12.097], [5.931, 2.27, 15.664], [1.18, 3.985, 17.938], [10.194, 8.029, 14.732], [9.233, 0.932, 15.077], [6.937, 9.345, 18.385], [5.744, 2.699, 13.496], [8.093, 1.79, 18.661], [3.773, 1.454, 16.202]]}, "structure_after_r2SCAN": {"cell_angstrom": [10.5, 10.5, 29.0], "elements": "Si O O Si O O Si O O O O O O O O O O O Si Si O Si O O O O Si Si O O Si O O Si Si O Si O Si Si O O O O Si Si O O O O O O O Si Si O O O Si Si Si O O Si O O O Si O O O Si O Hf Hf O Hf O O O Hf O O Hf O O O O O O Hf Hf Hf O O O O Hf O Hf Hf O O Hf Hf O O Hf O Hf Hf O Hf O Hf O Hf O O O O O Hf O O Hf O O O Hf O O O O O O O O O O O Hf O Hf O O O Yb O Mg Yb Yb O O Yb Yb Mg O Yb O O O O", "tags": "1101100101110010011011110110010001000101000001111001001000110110100010101112221221122122211212112222111212211222211211112211221211212112212211121111111111111111111", "positions_angstrom": [[5.529, 9.902, 11.014], [3.123, 6.718, 9.818], [6.627, 9.704, 5.475], [7.535, 9.211, 16.763], [2.943, 8.906, 16.849], [6.718, 4.893, 7.669], [4.509, 2.993, 8.382], [5.87, 2.92, 9.251], [7.6, 8.615, 7.767], [9.099, 9.813, 16.86], [7.853, 6.444, 12.29], [6.788, 9.676, 10.059], [5.556, 5.339, 5.332], [1.045, 4.351, 5.992], [4.213, 9.929, 10.014], [8.348, 3.036, 8.332], [1.243, 9.675, 5.606], [7.39, 4.762, 10.234], [2.125, 7.366, 10.938], [0.204, 8.68, 6.382], [7.884, 2.594, 11.892], [6.743, 1.724, 12.648], [2.072, 2.767, 10.691], [1.343, 8.689, 10.401], [4.457, 6.346, 7.451], [5.697, 0.939, 11.573], [4.761, 7.309, 12.354], [7.862, 9.688, 6.552], [9.864, 2.401, 6.295], [3.179, 7.719, 12.111], [4.021, 10.445, 8.492], [7.293, 3.114, 5.884], [2.915, 6.08, 5.358], [9.498, 2.736, 12.086], [3.371, 5.82, 8.514], [4.822, 3.277, 6.802], [7.117, 3.914, 8.912], [9.291, 9.391, 9.901], [1.555, 5.878, 6.248], [7.098, 6.215, 10.926], [3.652, 4.265, 8.931], [3.831, 10.454, 5.371], [1.917, 5.953, 7.829], [3.85, 1.557, 8.581], [6.113, 4.17, 6.33], [0.895, 2.201, 9.738], [5.494, 6.466, 11.132], [1.039, 6.321, 11.53], [6.718, -0.119, 16.079], [1.891, 1.73, 6.224], [5.171, 9.845, 7.51], [5.432, 8.828, 12.207], [8.015, 0.734, 7.04], [0.844, 2.901, 6.729], [6.291, 4.697, 19.753], [9.223, 9.119, 5.874], [2.683, 10.059, 7.656], [0.941, 3.118, 8.342], [0.352, 9.556, 9.464], [7.889, 8.73, 9.372], [2.395, 0.167, 6.169], [4.794, 6.443, 13.695], [2.9, 1.265, 13.232], [8.362, 2.306, 6.861], [0.868, 0.598, 9.432], [4.749, 7.971, 5.452], [0.517, 7.113, 5.991], [4.431, 6.442, 5.837], [7.731, 7.217, 9.825], [0.293, 8.938, 7.989], [10.034, 2.418, 10.59], [5.069, 9.499, 5.911], [7.573, 5.04, 16.962], [6.264, 1.532, 19.281], [2.099, 1.421, 14.96], [3.589, 8.327, 21.643], [4.706, 6.578, 21.931], [6.071, -0.425, 23.404], [2.564, 4.834, 17.713], [3.587, 4.832, 21.643], [4.704, -0.423, 21.929], [9.167, 5.3, 14.664], [9.596, 9.632, 19.69], [7.37, 8.321, 23.032], [3.589, 1.329, 21.641], [2.61, 7.406, 19.224], [8.839, 4.824, 21.643], [6.115, 1.321, 21.445], [8.514, -0.429, 23.454], [8.224, 2.449, 15.838], [9.454, 6.474, 16.272], [2.121, 8.325, 23.036], [4.127, 3.578, 17.753], [3.265, 3.079, 23.455], [10.185, 4.178, 12.48], [1.368, -0.317, 18.598], [8.514, 3.07, 23.453], [4.703, 3.08, 21.929], [8.518, 6.573, 23.46], [7.366, 1.32, 23.03], [3.267, 0.131, 17.87], [1.798, 3.434, 14.966], [4.513, 3.785, 15.784], [2.118, 1.327, 23.031], [0.859, 8.195, 19.195], [0.822, 3.078, 23.405], [8.84, 8.321, 21.642], [10.041, 0.69, 18.266], [7.531, 7.762, 15.956], [9.958, 6.573, 21.935], [9.954, 3.072, 21.93], [0.869, 8.316, 21.452], [7.369, 4.822, 23.032], [5.751, 2.284, 17.535], [8.188, 7.956, 19.623], [3.27, 6.58, 23.462], [8.507, 3.351, 17.64], [6.949, 6.295, 19.664], [0.733, 7.426, 17.232], [5.247, 5.156, 18.566], [6.117, 8.319, 21.448], [6.077, 6.573, 23.405], [3.581, 5.044, 14.532], [8.692, 7.128, 17.974], [6.072, 3.076, 23.403], [2.118, 4.828, 23.035], [4.754, 0.141, 19.261], [0.865, 1.321, 21.447], [5.042, 3.183, 19.874], [6.514, 6.588, 17.466], [6.116, 4.823, 21.447], [2.366, 6.429, 15.281], [0.866, 4.821, 21.449], [10.112, 4.485, 16.954], [9.968, 6.904, 19.939], [3.264, -0.421, 23.454], [8.838, 1.32, 21.639], [7.431, 3.592, 19.412], [0.827, 6.572, 23.41], [0.823, -0.423, 23.405], [0.848, -0.137, 14.729], [2.924, 6.795, 17.338], [0.179, 1.648, 16.454], [9.954, -0.428, 21.93], [3.179, 4.317, 12.724], [2.728, 2.144, 18.07], [10.145, 2.613, 18.881], [10.148, 3.519, 14.936], [4.754, 6.733, 16.647], [1.525, 4.421, 11.723], [1.454, 8.454, 15.302], [9.737, 6.347, 12.983], [7.351, 0.731, 13.726], [9.934, 1.874, 13.402], [3.867, 2.453, 11.995], [5.891, 1.725, 15.46], [1.125, 3.434, 17.811], [10.136, 7.634, 14.682], [9.151, 0.545, 14.991], [6.873, 8.768, 18.236], [5.629, 2.659, 13.371], [8.052, 1.237, 18.488], [3.725, 0.892, 15.995]]}, "run_times": ["melt and quench of 2 cells with the learned potential PET-MAD, 64 runs (163 atoms): 2,110 to 5,695 s each on 4 vCPUs (AMD EPYC, Intel Xeon).", "r²SCAN relaxation in VASP, 128 runs (163 atoms): 940 to 15,876 s each on 16 vCPUs (AMD EPYC, Intel Xeon).", "HSE06 single point in VASP, 4 runs (163 atoms): 1,570 to 2,206 s each on 16 vCPUs (AMD EPYC)."]}